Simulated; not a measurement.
{"formula": "NaY(BH4)4", "space_group": "C222_1", "property": "Pockels effect", "method": {"name": "r²SCAN perturbation theory for χ⁽²⁾, the Raman tensors, the Born charges and the vibrations at Γ, in a clamped cell at 0 K and at low optical frequency", "program": "The DFT code, with our own scripts for combining those by Veithen, Gonze and Ghosez's formula", "known_error": "The error of these figures isn't known, since our tests against measurement counted no such run."}, "notes": ["The groups that contain hydrogen are held in one orientation here. In a real crystal such groups often turn or are disordered, which can average their share of the effect away.", "The remaining notes are on the crystal's structure and ground state.", "The gap in r²SCAN is typically 20 to 30% too narrow, by our tests."], "structure": {"cell": {"a": 8.561, "b": 12.145, "c": 9.133}, "sites": [["Na", "4a", 0.0645, 0, 0], ["Y", "4b", 0, 0.6547, 0.25], ["B", "8c", 0.0019, 0.2276, 0.9698], ["B", "8c", 0.2382, 0.4614, 0.7508], ["H", "8c", -0.0003, 0.1729, 0.4211], ["H", "8c", 0.0314, 0.3241, 0.9998], ["H", "8c", 0.102, 0.1976, 0.8807], ["H", "8c", 0.125, 0.2255, 0.5942], ["H", "8c", 0.1411, 0.4948, 0.8395], ["H", "8c", 0.1438, 0.0149, 0.7433], ["H", "8c", 0.1755, 0.466, 0.6291], ["H", "8c", 0.236, 0.1362, 0.2764]], "relaxed_in": "r²SCAN", "starting_structure": "a calculated one from the Materials Project"}, "values": {"largest_r_pm_per_V": null, "largest_n3r_pm_per_V": null, "largest_n3r_over_the_permittivity_along_the_field_pm_per_V": null}, "ground_state": {"method": "r²SCAN", "program": "dft", "energy_above_hull_meV_per_atom": 14, "magnetic_order": "none"}, "notes_on_the_results": {"notes": ["This run failed a check, so its figures are only in these notes, as calculated, and aren't given as values. A polar vibration, at 33 cm⁻¹, is too near zero to tell whether the crystal would distort, since for such a vibration a real frequency under 60 cm⁻¹ can't be told from an imaginary one. That vibration's kinetic energy is 39% B, 31% Y, 18% H and 12% Na. The polar vibrations' springs are so weak, above all that of the one at 33 cm⁻¹, that an error of 0.06 eV/Å² in the force constants could change the result by more than a quarter.", "The electrons' response keeps r²SCAN's own gap, which is about 6.5 eV on its k-mesh, though a mesh can miss the band edges. The cell is clamped, as above its acoustic resonances, so the part that a piezoelectric strain adds is left out.", "r in pm/V, with its electrons' and its ions' parts in brackets, and x, y and z along a, b and c: r₄₁ = +1.18 (−0.03, +1.20), r₆₃ = −1.08 (−0.03, −1.06), r₅₂ = +0.86 (−0.03, +0.89), and symmetry gives the rest.", "The largest coefficient for any polarisation of the light and direction of the field is 1.23 pm/V, for light polarised at θ = 54° from z and φ = 54° from x, and a field at θ = 57° from z and φ = −152° from x. The clamped permittivity along that field is 5.46.", "Of that coefficient, taken as positive, the electrons give −0.01 pm/V and the ions +1.24. The ions' largest parts come from the vibrations at 54 cm⁻¹ (+0.64 pm/V, with its kinetic energy 48% on Y, 22% on B and 21% on Na) and 33 cm⁻¹ (+0.38 pm/V, with 39% on B, 31% on Y, 18% on H and 12% on Na). With the force constants stiffer by an assumed error of 0.06 eV/Å², the largest r would be about 0.49 pm/V. With them as much softer, it could change far more.", "The electrons' refractive index n at low frequency is 1.532 for light polarised along a, 1.523 along b and 1.524 along c. A field E changes the refractive index n by −n³rE/2.", "The product n³r reaches 4.36 pm/V, for about the same light and field as r.", "The ratio of n³r to the clamped permittivity along the field reaches 0.89 pm/V, for light polarised at θ = 55° from z and φ = 41° from x, and a field at θ = 57° from z and φ = −116° from x. There n is 1.527, the clamped permittivity is 4.51, and r is 1.12 pm/V, of which the electrons give −0.01 pm/V and the ions +1.13. The ions' largest parts come from the vibrations at 111 cm⁻¹ (+0.61 pm/V, with its kinetic energy 52% on Na, 27% on H and 20% on B) and 33 cm⁻¹ (+0.41 pm/V, with 39% on B, 31% on Y, 18% on H and 12% on Na). With the force constants stiffer by an assumed error of 0.06 eV/Å², the r in the largest n³r over the permittivity would be about 0.37 pm/V. With them as much softer, it could change far more."]}, "run_times": {"this_property": ["r²SCAN DFPT Raman tensors and χ⁽²⁾ with their ground state (44 atoms, 18 k-points, further k-points of its own for the field's response): 63 s on 16 vCPUs (AMD EPYC).", "r²SCAN DFPT Γ-point phonons, permittivity and Born charges with their ground state (44 atoms, 3×3×3 k-mesh, further k-points of its own for the field's response): 72 s on 16 vCPUs (AMD EPYC).", "Together these used 36 vCPU-minutes."]}}